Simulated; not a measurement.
{"formula": "ZrCuSi2", "space_group": "P4/nmm", "property": "electric field gradients and quadrupole couplings", "method": {"name": "r²SCAN", "program": "dft", "known_error": "In our tests on 74 crystals, 83 quadrupole couplings of various elements lay typically 10% from the measured ones, and within 25% four times in five, though small ones can be far off."}, "notes": ["The gradients are for atoms at rest. Vzz is the tensor's principal value of largest size. A coupling is the size of eQVzz/h, for the isotope's tabulated quadrupole moment Q (Stone, IAEA, INDC(NDS)-0833, 2021). A site's number counts its element's sites in the structure's order."], "caution": "Some of these results are doubtful; see the notes after them.", "values": {"sites": {"Zr": {"Vzz_1e21_V_per_m2": 0.3, "asymmetry": 0.0, "isotope": "91Zr", "quadrupole_coupling_size_MHz": 1.27, "highest_NQR_line_MHz": 0.381}, "Cu": {"Vzz_1e21_V_per_m2": 0.68, "asymmetry": 0.0, "Vzz_axis": "along c", "isotope": "63Cu", "quadrupole_coupling_size_MHz": 3.62, "highest_NQR_line_MHz": 1.81}, "Si1": {"Vzz_1e21_V_per_m2": -4.94, "asymmetry": 0.0}, "Si2": {"Vzz_1e21_V_per_m2": 3.34, "asymmetry": 0.0}}}, "structure": {"origin_choice": 2, "cell": {"a": 3.686, "c": 9.11}, "sites": [["Zr", "2c", 0.25, 0.25, 0.2652], ["Cu", "2a", 0.75, 0.25, 0], ["Si", "2b", 0.75, 0.25, 0.5], ["Si", "2c", 0.25, 0.25, 0.8342]], "relaxed_in": "r²SCAN", "starting_structure": "a calculated one from the Materials Project"}, "ground_state": {"method": "r²SCAN", "program": "dft", "energy_above_hull_meV_per_atom": 23, "magnetic_order": "none"}, "notes_on_the_results": {"notes": ["By Löwdin's projections, Cu's d orbitals hold 9.68 electrons, and dxy + dx²−y² − (dxz + dyz)/2 − dz² is +0.03, with z along the axis of Vzz. These counts move charge from anions to cations, so they compare only between sites with like neighbours, and to about 0.03 electron. A positive imbalance makes Vzz more positive, but uneven p orbitals, which aren't counted, often outweigh it.", "At Zr, Si1 and Si2, a coarser mesh of k-points may change the gradient by up to a quarter, or by 0.04 × 10²¹ V/m² where it is small."]}, "run_times": {"this_property": ["r²SCAN single point with electric field gradients (8 atoms, 3,072 k-points): 9 s on 16 vCPUs (AMD EPYC).", "r²SCAN single point with electric field gradients (8 atoms, 1,440 k-points): 13 s on 4 vCPUs (AMD EPYC).", "r²SCAN single point (8 atoms, 726 k-points): 9 s on 4 vCPUs (AMD EPYC).", "Together these used 3.9 vCPU-minutes."]}}